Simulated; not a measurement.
{"formula": "Zr2Mo4Zn3C3", "space_group": "C2/c", "property": "plasma frequency and Fermi velocity", "method": {"name": "r²SCAN", "program": "The DFT code and BoltzTraP2 26.3.1", "known_error": "In our tests on 28 metals, its plasma frequencies missed the measured ones by 13% in the median and were mostly too high, most of all in the magnets Fe and FeSn, at 1.7 and 2.6 times the measured."}, "notes": ["BoltzTraP2 interpolated the bands from 1214 irreducible k-points. The sums over the Fermi surface are at 300 K, without spin–orbit coupling. The plasma frequency is Drude's, unscreened. All electrons are taken to have one mean free path λ, which isn't calculated. Correlations that make electrons heavier are left out."], "values": {"plasma_frequency_eV": 2.29, "rms_fermi_velocity_1e5_m_per_s": 2.41, "resistivity_times_mean_free_path_1e-16_ohm_m2": 24.0, "lowest_plasma_frequency_eV": 2.05, "highest_plasma_frequency_eV": 2.49, "resistivity_times_mean_free_path_along_best_axis_1e-16_ohm_m2": 20.8, "resistivity_times_mean_free_path_along_worst_axis_1e-16_ohm_m2": 29.1}, "structure": {"cell": {"a": 9.27, "b": 5.364, "c": 13.849, "beta": 103.44}, "sites": [["Zr", "8f", 0.0426, 0.0819, 0.8878], ["Mo", "8f", 0.1105, 0.4091, 0.0794], ["Mo", "8f", 0.2265, 0.4204, 0.4206], ["Zn", "4e", 0, 0.4275, 0.25], ["Zn", "8f", 0.2447, 0.1584, 0.2512], ["C", "4c", 0.25, 0.25, 0], ["C", "8f", 0.0831, 0.2486, 0.5]], "relaxed_in": "r²SCAN", "starting_structure": "a calculated one from the Open Quantum Materials Database"}, "ground_state": {"method": "r²SCAN", "program": "dft", "energy_above_hull_meV_per_atom": 24, "magnetic_order": "none"}, "notes_on_the_results": {"notes": ["The plasma frequency is 2.49 eV along b, 2.32 at 2° from a and 2.05 at 2° from the normal to the ab plane, with a root mean square of 2.29. On their own k-mesh, these sums have 0.48 states per eV and atom at the Fermi level.", "The resistivity times λ is 20.8 × 10⁻¹⁶ Ω m² along b, 23.6 at 4° from a and 29.1 at 4° from the normal to the ab plane, with a harmonic mean of 24.0."]}, "run_times": {"this_property": ["r²SCAN single point with band energies, 8 runs (24 atoms, 144 k-points): from 15 s (bands at 70 k-points) to 2.9 min (bands at 320 k-points) on 16 vCPUs, summing to 9.3 min.", "BoltzTraP2, band interpolation and Boltzmann transport, 4 runs (24 atoms): from 3 s (8 bands, 70 irreducible k-points) to 8 s (9 bands, 1,214 irreducible k-points) on 4 vCPUs (AMD EPYC), summing to 17 s.", "Together these used 2.5 vCPU-hours."]}}